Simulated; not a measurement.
{"formula": "C22H14F2", "space_group": "P-1", "property": "Bader charges", "method": {"name": "r²SCAN+rVV10, with Bader's analysis of the density", "program": "our DFT code", "known_error": "In our tests on over 100 crystals, our DFT code's and VASP's mean charges of an element differed by 0.01 e in the median, and by about 0.3 e at most, in perchlorates, where our DFT code's match a calculation with all the electrons."}, "notes": ["Sites are numbered by element in the order of the structure's list, and are given only where an element's atoms differ by 0.05 e or more.", "A Bader charge is not an oxidation state: in a salt it's usually smaller, and in an alloy it also counts how the atoms share the space.", "Our own script averages the atoms' charges, and gives any maximum of the density on a bond between two like atoms of a non-metal or metalloid to those atoms.", "The remaining notes are on the crystal's structure and ground state.", "In a crystal of molecules, the gap in r²SCAN+rVV10 was typically 35 to 45% narrower than by G₀W₀ in our tests."], "structure": {"cell": {"a": 8.346, "b": 9.147, "c": 11.003, "alpha": 87.93, "beta": 75.76, "gamma": 64.34}, "sites": [["C", "2i", 0.0148, 0.2693, 0.3254], ["C", "2i", 0.0231, 0.8216, 0.4044], ["C", "2i", 0.0265, 0.2452, 0.7866], ["C", "2i", 0.041, 0.2439, 0.1969], ["C", "2i", 0.07, 0.804, 0.2726], ["C", "2i", 0.1191, 0.2073, 0.5221], ["C", "2i", 0.153, 0.1774, 0.3845], ["C", "2i", 0.1711, 0.2794, 0.717], ["C", "2i", 0.2057, 0.1228, 0.1299], ["C", "2i", 0.2215, 0.2618, 0.5813], ["C", "2i", 0.2658, 0.3311, 0.7826], ["C", "2i", 0.3168, 0.0547, 0.3131], ["C", "2i", 0.322, 0.3995, 0.3073], ["C", "2i", 0.318, 0.8173, 0.8116], ["C", "2i", 0.3447, 0.0265, 0.1849], ["C", "2i", 0.3698, 0.2996, 0.5175], ["C", "2i", 0.3853, 0.3947, 0.1777], ["C", "2i", 0.3832, 0.8097, 0.6819], ["C", "2i", 0.4096, 0.3619, 0.7194], ["C", "2i", 0.4355, 0.2958, 0.3788], ["C", "2i", 0.436, 0.715, 0.8789], ["C", "2i", 0.4608, 0.3445, 0.5874], ["H", "2i", -0.0055, 0.258, 0.8885], ["H", "2i", 0.0645, 0.6833, 0.8497], ["H", "2i", 0.0986, 0.8624, 0.4512], ["H", "2i", 0.1132, 0.6349, 0.6204], ["H", "2i", 0.181, 0.83, 0.2194], ["H", "2i", 0.1819, 0.4841, 0.3531], ["H", "2i", 0.1795, 0.9025, 0.8595], ["H", "2i", 0.2227, 0.3436, 0.8847], ["H", "2i", 0.2929, 0.891, 0.6278], ["H", "2i", 0.2985, 0.4751, 0.1217], ["H", "2i", 0.4243, 0.9812, 0.3581], ["H", "2i", 0.4711, 0.9323, 0.1286], ["H", "2i", 0.4264, 0.6293, 0.4625], ["H", "2i", 0.4836, 0.4, 0.7695], ["F", "2i", 0.2319, 0.0959, 0.0046], ["F", "2i", 0.3745, 0.7212, 1.0057]], "relaxed_in": "r²SCAN+rVV10", "starting_structure": "a measured one from the Crystallography Open Database"}, "values": {"mean_charges_e": {"C": 0.02, "H": 0.07, "F": -0.7}, "charges_of_unlike_sites_e": {"C1": -0.02, "C2": -0.05, "C3": -0.04, "C4": 0.0, "C5": -0.03, "C6": -0.03, "C7": 0.0, "C8": -0.02, "C9": 0.43, "C10": -0.03, "C11": -0.04, "C12": -0.02, "C13": -0.02, "C14": 0.02, "C15": 0.01, "C16": -0.03, "C17": 0.01, "C18": -0.03, "C19": -0.04, "C20": 0.0, "C21": 0.44, "C22": -0.05, "H1": 0.05, "H2": 0.07, "H3": 0.05, "H4": 0.06, "H5": 0.08, "H6": 0.07, "H7": 0.08, "H8": 0.05, "H9": 0.06, "H10": 0.08, "H11": 0.07, "H12": 0.1, "H13": 0.05, "H14": 0.07}, "mean_basin_volumes_Å3": {"C": 10.5, "H": 6.6, "F": 16.1}}, "ground_state": {"method": "r²SCAN+rVV10", "program": "our DFT code", "energy_above_hull_meV_per_atom": 194, "magnetic_order": "none"}, "notes_on_the_results": {"notes": ["The basins leave out 3% of the cell, where the density is under 0.001 electrons per bohr³.", "The remaining notes are on the crystal's structure and ground state.", "Its volume ends 7% smaller than in the measured structure from which it began. The calculation leaves out thermal and zero-point expansion."]}, "run_times": {"this_property": ["Our DFT code, r²SCAN+rVV10 single point with Bader charges (76 atoms, 60 k-points): 31 s on 16 vCPUs (AMD EPYC)."]}}